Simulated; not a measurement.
{"series": "N as an interstitial at the grain boundaries of Al3Sc (L12)", "what_changes": "the boundary", "about": "These values are gathered from the members' own records, and the series may have further members that aren't given here. A pair of members is compared in the methods that have both. The methods disagree on it if two put it in opposite orders, each by more than any stated margin, and it's otherwise too close to tell if one is within that margin. Signs are counted likewise. A percentage is null where the mean size is within the margin. Agreement between methods doesn't show that they're right.", "quantities": [{"quantity": "segregation energy, in eV: the guest's lowest form at the boundary less its lowest in the bulk, so negative where it's bound", "methods_and_checks": ["r²SCAN relaxations, from a learned potential's search, with the other methods as single points on those structures, scaled to their own lattices. They're at 0 K, with one guest in a small periodic cell. A guest is kept to its named sort of site, in the bulk too, though it may prefer another. In our tests on 6 cases in conducting compounds, twice the area moved the lowest segregation energy by 0.03 eV on average (3% of the mean size, and at most 0.05 eV), and the change in the work of separation by 0.02 eV on average (2% of the mean size, and at most 0.03 eV). Harder searches on other potentials found a form over 0.05 eV lower, in the bulk or at the boundary, in 1 of 20 random cases, and on the faces in 1 of 20. The wider cells were of NiAl, RuAl and TiN, the searches were in those, ZrN and TaN, and neither had a silicide or an antisite. An added guest in a conducting compound has many forms. Too few measurements could be compared to pass or fail our segregation energies in conducting compounds. Against the only one, a loosely measured free energy in NiAl, r²SCAN bound the guest too strongly, by 438% of the measured size."], "members": [{"member": "Σ11 (113)[1-10] symmetric tilt boundary", "r²SCAN": -0.69, "PBEsol": -0.56, "RPBE": -0.57}, {"member": "Σ5 (210)[001] symmetric tilt boundary", "r²SCAN": -0.75, "PBEsol": -0.64, "RPBE": -0.7}, {"member": "Σ3 (112)[1-10] symmetric tilt boundary", "r²SCAN": -0.98, "PBEsol": -0.88, "RPBE": -0.84}, {"member": "Σ5 (310)[001] symmetric tilt boundary", "r²SCAN": -1.18, "PBEsol": -1.01, "RPBE": -1.02}], "agreement": {"margin": 0.05, "all methods": {"on_each_member's_sign": {"agree": 4, "disagree": 0}, "on_each_pair's_order": {"agree": 6, "disagree": 0}}, "PBEsol against r²SCAN": {"on_each_member's_sign": {"agree": 4, "disagree": 0}, "on_each_pair's_order": {"agree": 6, "disagree": 0}, "mean_difference": 0.127, "mean_absolute_difference_as_percent_of_the_mean_size": 14.2, "mean_absolute_difference_in_changes_between_members_as_percent_of_their_mean_size": 13.5}, "RPBE against r²SCAN": {"on_each_member's_sign": {"agree": 4, "disagree": 0}, "on_each_pair's_order": {"agree": 6, "disagree": 0}, "mean_difference": 0.117, "mean_absolute_difference_as_percent_of_the_mean_size": 13.1, "mean_absolute_difference_in_changes_between_members_as_percent_of_their_mean_size": 20.6}}}, {"quantity": "change in the ideal work of separation, in eV for each guest, when the boundary is parted into two free faces, with the guest in its lowest form on or just under either face", "methods_and_checks": ["r²SCAN relaxations, from a learned potential's search, with the other methods as single points on those structures, scaled to their own lattices. They're at 0 K, with one guest in a small periodic cell. A guest is kept to its named sort of site, in the bulk too, though it may prefer another. In our tests on 6 cases in conducting compounds, twice the area moved the lowest segregation energy by 0.03 eV on average (3% of the mean size, and at most 0.05 eV), and the change in the work of separation by 0.02 eV on average (2% of the mean size, and at most 0.03 eV). Harder searches on other potentials found a form over 0.05 eV lower, in the bulk or at the boundary, in 1 of 20 random cases, and on the faces in 1 of 20. The wider cells were of NiAl, RuAl and TiN, the searches were in those, ZrN and TaN, and neither had a silicide or an antisite. An added guest in a conducting compound has many forms. Too few measurements could be compared to pass or fail our changes to cohesion in conducting compounds. r²SCAN had the right sign for 0 of 2 guests that mechanical tests find to strengthen NiAl's boundaries, or for 2 of 2 with the guest left where the cut finds it. No other compound was checked."], "members": [{"member": "Σ11 (113)[1-10] symmetric tilt boundary", "r²SCAN": -0.28, "PBEsol": -0.34, "RPBE": -0.33}, {"member": "Σ5 (210)[001] symmetric tilt boundary", "r²SCAN": -0.65, "PBEsol": -0.65, "RPBE": -0.61}, {"member": "Σ3 (112)[1-10] symmetric tilt boundary", "note": "In a form that counts on the faces, the pushed Al atom lies 4.9 Å from the guest. So they're nearly two separate defects, which may gain more by parting further than was allowed. A form that counts on the faces moves three or more of the host's atoms by over 0.6 Å in this narrow cell, so its energy may depend on the coverage. In r²SCAN, on the faces, the cell without the guest is magnetic, which may be an artefact. ", "r²SCAN": -0.45, "PBEsol": -0.24, "RPBE": -0.44}, {"member": "Σ5 (310)[001] symmetric tilt boundary", "r²SCAN": -0.17, "PBEsol": -0.12, "RPBE": -0.38}], "agreement": {"margin": 0.05, "all methods": {"on_each_member's_sign": {"agree": 4, "disagree": 0}, "on_each_pair's_order": {"agree": 4, "disagree": 1, "too_close_to_tell": 1}}, "PBEsol against r²SCAN": {"on_each_member's_sign": {"agree": 4, "disagree": 0}, "on_each_pair's_order": {"agree": 5, "disagree": 1}, "mean_difference": 0.05, "mean_absolute_difference_as_percent_of_the_mean_size": 20.6, "mean_absolute_difference_in_changes_between_members_as_percent_of_their_mean_size": 53.4}, "RPBE against r²SCAN": {"on_each_member's_sign": {"agree": 4, "disagree": 0}, "on_each_pair's_order": {"agree": 5, "disagree": 0, "too_close_to_tell": 1}, "mean_difference": -0.0525, "mean_absolute_difference_as_percent_of_the_mean_size": 20.0, "mean_absolute_difference_in_changes_between_members_as_percent_of_their_mean_size": 50.3}}}]}